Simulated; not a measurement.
{"formula": "MoP4O12", "space_group": "C2/c", "property": "magnetic ordering temperature, exchange couplings and magnons", "method": {"name": "r²SCAN+U (U = 2.7 eV on Mo) fit to collinear orders' energies, with a classical Monte Carlo", "program": "The DFT code and UppASD 6.0.2", "known_error": "On oxides and fluorides with a U it was mostly too low, and came within a quarter of the measured ordering temperature for 7 of 9 in our first test but only 1 of 11 in a second, where it gave 0.1 to 2 times the measured one, and it was far too high for a ferromagnetic iodide."}, "notes": ["These values belong to the calculated collinear order, which may well not be the real one, and another order would have others.", "The couplings are from the energies of collinear orders, with the relaxed crystal held. 14 runs were made, in cells of up to 68 atoms. The k-meshes have 12 to 30 points.", "The magnons are from linear spin-wave theory without anisotropy.", "The Curie–Weiss temperature is much rougher than an ordering temperature, and can have the wrong sign where couplings compete.", "A coupling's neighbours are the number of such pairs that an atom of its first site has, on average.", "With the same couplings, quantum spins S would have mean-field and Curie–Weiss temperatures (S + 1)/S times as large as these classical ones.", "With a U the couplings and magnons may still be too strong. Classical spins order too low, which can hide that in the temperature.", "The remaining notes are on the crystal's structure and ground state.", "The gap in r²SCAN+U may be too narrow, but a U on Mo or W can also open a gap in a crystal that is really a metal.", "r²SCAN+U can choose the wrong magnetic order, or give one to a crystal that really has none."], "structure": {"cell": {"a": 11.911, "b": 8.335, "c": 9.956, "beta": 117.98}, "sites": [["Mo", "4c", 0.25, 0.25, 0], ["P", "8f", -0.0128, 0.2381, 0.0252], ["P", "8f", 0.1805, 0.0024, 0.6993], ["O", "8f", 0.0369, 0.3804, 0.4099], ["O", "8f", 0.0533, 0.0947, 0.1499], ["O", "8f", 0.0658, 0.2451, 0.9391], ["O", "8f", 0.1435, 0.1503, 0.5875], ["O", "8f", 0.2229, 0.0611, 0.8586], ["O", "8f", 0.2248, 0.4025, 0.8224]], "relaxed_in": "r²SCAN+U (U = 2.7 eV on Mo)", "starting_structure": "a calculated one from the Materials Project"}, "values": {"neel_temperature_K": 1.2, "mean_field_temperature_K": 2.1, "curie_weiss_temperature_K": -1.8, "model_keeps_the_order": true, "magnon_bandwidth_meV": 0.6, "fastest_magnon_speed_km_per_s": 0.4, "slowest_magnon_speed_km_per_s": 0.06, "mean_spins_with_what_they_induce_μB": {"Mo": 2.0}, "chief_couplings": [{"pair": "Mo–Mo", "distance_Å": 5.69, "neighbours": 2, "spins": "opposed", "J_meV": 0.02}, {"pair": "Mo–Mo", "distance_Å": 6.49, "neighbours": 4, "spins": "opposed", "J_meV": -0.13}, {"pair": "Mo–Mo", "distance_Å": 7.27, "neighbours": 2, "spins": "parallel", "J_meV": 0.02}, {"pair": "Mo–Mo", "distance_Å": 7.27, "neighbours": 2, "spins": "parallel", "J_meV": 0.0}]}, "ground_state": {"method": "r²SCAN+U", "program": "dft", "energy_above_hull_meV_per_atom": 33, "magnetic_order": "antiferromagnetic"}, "notes_on_the_results": {"notes": ["They are fitted to E = −Σ J e·e over pairs of unit vectors, so a positive J favours parallel spins. There are 6 couplings, out to 9.4 Å, which take in those of longer bonds. Of the couplings, 2 are too small to tell from none, and taken as none. The fit misses the energies by 0.00 meV per spin, where those energies span 0.59 meV per spin.", "All of one atom's couplings add up to: Mo +0.55 meV. In such a sum each counts as positive where it favours this order. In the model, parallel spins lie 0.50 meV per spin above this order, with the structure held.", "In the model this order is stable against every small turn, so no spiral, canting or other order lies lower.", "The remaining notes are on the crystal's structure and ground state.", "Another structure of this formula, one from the Materials Project in space group C2/c too but with its atoms arranged differently, lies 23 meV per atom below the crystal."]}, "run_times": {"this_property": ["r²SCAN+U single point, 14 runs (spin-polarised): from 11 s (34 atoms, 30 k-points) to 1.7 min (68 atoms, 18 k-points) on 16 vCPUs, summing to 6.7 min.", "UppASD, classical Heisenberg Monte Carlo temperature scan with the model's ground state and spin waves (2 spins and 10 couplings per cell, supercells of some thousands of spins): 30 s on 16 vCPUs (AMD EPYC).", "Together these used 1.9 vCPU-hours."]}}